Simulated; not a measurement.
{"formula": "InGa2Cl7", "space_group": "Pna2_1", "property": "Bader charges", "method": {"name": "r²SCAN+rVV10, with Bader's analysis of the density", "program": "our DFT code", "known_error": "In our tests on over 100 crystals, our DFT code's and VASP's mean charges of an element differed by 0.01 e in the median, and by about 0.3 e at most, in perchlorates, where our DFT code's match a calculation with all the electrons."}, "notes": ["A Bader charge is not an oxidation state: in a salt it's usually smaller, and in an alloy it also counts how the atoms share the space.", "Our own script averages the atoms' charges, and gives any maximum of the density on a bond between two like atoms of a non-metal or metalloid to those atoms.", "The remaining notes are on the crystal's structure and ground state.", "The gap of a halide in r²SCAN+rVV10 is typically 25 to 35% too narrow, by our tests."], "values": {"mean_charges_e": {"In": 0.85, "Ga": 1.65, "Cl": -0.59}, "mean_basin_volumes_Å3": {"In": 30.4, "Ga": 10.8, "Cl": 31.3}}, "structure": {"cell": {"a": 11.675, "b": 8.744, "c": 10.622}, "sites": [["In", "4a", 0.1127, 0.1311, 0], ["Ga", "4a", 0.1108, 0.621, 0.1334], ["Ga", "4a", 0.1769, 0.0725, 0.3758], ["Cl", "4a", 0.0036, 0.8083, 0.1933], ["Cl", "4a", 0.0151, 0.171, 0.3217], ["Cl", "4a", 0.0242, 0.4652, 0.0072], ["Cl", "4a", 0.1616, 0.8674, 0.4906], ["Cl", "4a", 0.2089, 0.5114, 0.2787], ["Cl", "4a", 0.2044, 0.5497, 0.7221], ["Cl", "4a", 0.2441, 0.7492, 0.0107]], "relaxed_in": "r²SCAN+rVV10", "starting_structure": "a calculated one from the Materials Project"}, "ground_state": {"method": "r²SCAN+rVV10", "program": "our DFT code", "energy_above_hull_meV_per_atom": 0, "magnetic_order": "none"}, "run_times": {"this_property": ["Our DFT code, r²SCAN+rVV10 single point with Bader charges (40 atoms, 54 k-points): 54 s on 16 vCPUs (AMD EPYC)."]}}